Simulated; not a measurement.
{"formula": "TaS2", "space_group": "P6_3/mmc", "property": "lattice thermal conductivity", "of": {"temperature_K": 300}, "method": {"name": "harmonic phonons by finite displacements in r²SCAN+rVV10", "program": "Our DFT code for the forces and phonopy 4.13 for the interpolation, with our own scripts for the force constants and sums", "known_error": "In our tests of r²SCAN, 11 of 136 crystals with a measured structure had an imaginary mode, and in 7 crystals whose lowest mode was at 20i to 73i cm⁻¹, VASP's lay within 9 cm⁻¹ of it."}, "notes": ["The electrons are smeared by 0.15 eV, which weakens any anomaly that comes from the Fermi surface.", "The modes are counted in a larger cell than the crystal's primitive one, and each wave holds several of the crystal's own. So Γ, the zone's boundary and a wave that doubles the cell are here the larger cell's, and no frequency counts as the crystal's value at one of those.", "The k-points can move a metal's low modes far: in our tests a denser mesh raised one by half in one metal, and made a large imaginary one real in another.", "The spectrum is that of this magnetic state, and weak moments that the real metal lacks could hide an instability.", "Wavevectors q are in the reciprocal axes of the conventional cell.", "The values leave out spin–orbit coupling.", "The remaining notes are on the crystal's structure and ground state.", "r²SCAN+rVV10 can give a metal moments that are too large, or that the real one lacks, and can choose the wrong order."], "caution": "Some of these results are doubtful; see the notes after them.", "values": {"conductivity_W_per_m_K": null}, "structure": {"cell": {"a": 3.344, "c": 23.96}, "sites": [["Ta", "2a", 0, 0, 0], ["Ta", "2b", 0, 0, 0.25], ["S", "4f", "1/3", "2/3", 0.0637], ["S", "4f", "1/3", "2/3", 0.6854]], "relaxed_in": "r²SCAN+rVV10", "starting_structure": "a calculated one from the Materials Cloud three-dimensional crystals database, as copied in the data set Massive Atomic Diversity"}, "ground_state": {"method": "r²SCAN+rVV10", "program": "our DFT code", "energy_above_hull_meV_per_atom": 0, "magnetic_order": "antiferromagnetic", "kind_of_order_is_decided_in_this_method": false}, "notes_on_the_results": {"notes": ["No conductivity was calculated, since the Boltzmann equation needs every phonon to be real.", "The imaginary modes weren't calculated again with more k-points, although too few can make one where the bands are steep.", "There are imaginary modes at 2 of the 8 wavevectors that were calculated. The lowest calculated mode is 61i cm⁻¹ at q = (1/4, 0, 1/2). It has 93% of its kinetic energy on Ta, and moves the atoms mostly perpendicular to c. Ta moves furthest. So in r²SCAN the crystal would distort at 0 K, but that functional can invent such a mode in a magnetic metal. In our test it gave a stable ferromagnet (hcp Co) a mode of about 250i cm⁻¹ in two codes, where PBEsol has a real one at 266 cm⁻¹.", "The remaining notes are on the crystal's structure and ground state.", "The magnetic order is undecided, since the states that were compared may fill their orbitals differently."]}, "run_times": {"this_property": ["Our DFT code, r²SCAN+rVV10 single point, 37 runs (48 atoms, 72 k-points, spin-polarised): 64 s to 5.7 min each on 16 vCPUs (AMD EPYC), summing to 1.9 h.", "Our DFT code, r²SCAN+rVV10 single point, 62 runs (96 atoms, 36 k-points, spin-polarised): 1.9 to 5.5 min each on 32 vCPUs, summing to 3.0 h.", "phonopy, phonon spectrum and thermal properties from given force constants (24 atoms): 3 s on 4 vCPUs (AMD EPYC).", "phonopy, phonon density of states from given force constants (24 atoms): 2 s on 4 vCPUs (AMD EPYC).", "Together these used 126 vCPU-hours."]}}